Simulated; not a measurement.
{"formula": "CsMgFe2Cl8", "space_group": "P-1", "property": "band gap", "method": {"name": "HSE06, without phonons or spin–orbit coupling", "program": "dft", "known_error": "In our tests on 44 magnetic insulators of 3d metals, HSE06 missed the measured gap, mostly an edge of absorption, by 0.7 eV on average, and was usually too wide."}, "notes": ["Whether the gap is direct is judged in the zone of the magnetic cell, which is twice as large as the crystal's primitive cell and folds its bands.", "The remaining notes are on the crystal's structure and ground state.", "r²SCAN+U+rVV10 can choose the wrong magnetic order, or give one to a crystal that really has none.", "With a U, an order of the d orbitals can distort a crystal far more than it really does."], "caution": "The crystal's structure or ground state is in some doubt; see the notes after the results.", "values": {"band_gap_eV": 1.47, "gap_type": "direct", "least_direct_gap_eV": 1.47, "sizes_of_the_largest_moments_within_atomic_spheres_μB": {"Fe": 3.92, "Cl": 0.18}}, "structure": {"cell": {"a": 6.329, "b": 9.29, "c": 11.795, "alpha": 96.4, "beta": 97.36, "gamma": 104.02}, "sites": [["Cs", "2i", 0.1244, 0.4365, 0.1807], ["Mg", "2i", 0.2456, 0.9959, 0.2364], ["Fe", "2i", 0.1364, 0.8057, 0.5516], ["Fe", "2i", 0.3702, 0.1986, 0.9428], ["Cl", "2i", 0.0717, 0.7938, 0.3595], ["Cl", "2i", 0.1021, 0.9806, 0.8626], ["Cl", "2i", 0.1967, 0.1986, 0.3985], ["Cl", "2i", 0.2335, 0.608, 0.5958], ["Cl", "2i", 0.2699, 0.7884, 0.099], ["Cl", "2i", 0.3012, 0.4074, 0.8829], ["Cl", "2i", 0.3947, 0.0126, 0.6323], ["Cl", "2i", 0.4528, 0.193, 0.143]], "relaxed_in": "r²SCAN+U+rVV10 (U = 2.5 eV on Fe)", "starting_structure": "a calculated one from the Alexandria database"}, "ground_state": {"method": "r²SCAN+U+rVV10", "program": "dft", "energy_above_hull_meV_per_atom": 79, "band_gap_eV": 0.91, "magnetic_order": "antiferromagnetic", "kind_of_order_is_decided_in_this_method": false}, "notes_on_the_results": {"notes": ["The remaining notes are on the crystal's structure and ground state.", "The crystal's relaxation began in space group C2/m with 12 atoms in the primitive cell, and didn't keep that symmetry.", "The magnetic order is undecided, since the lowest states are too close to rank with confidence."]}, "run_times": {"this_property": ["HSE06 single point with band energies (48 atoms, 4 k-points, bands at 6 k-points, spin-polarised): 2.5 min on 32 vCPUs (Intel Xeon)."]}}